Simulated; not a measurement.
{"formula": "NaTm(SO4)2", "space_group": "P2_1/m", "property": "Raman spectrum", "method": {"name": "harmonic modes at Γ, from force constants, Born charges and Raman tensors by perturbation theory in r²SCAN, with Placzek's formula for a powder's areas at 532 nm and 300 K, off resonance", "program": "Our DFT code, with our own scripts for the modes, their symmetries and their areas", "known_error": "In our tests on 40 insulators, half of 110 measured Raman lines were met within 1.4%, and nine in ten within 7%; the line of largest area was the one that is measured strongest in 8 of 10 crystals (whose spectra we took from memory), and no efficiency was set against a measured one."}, "notes": ["Strongest means of largest area. Widths aren't calculated, and a narrow line may stand taller.", "Only a few kinds of bond are examined in naming a mode's motion, so it may also stretch others.", "Our tests of these vibrations against measurement had no crystal with a partly filled 4f shell in the core.", "The remaining notes are on the crystal's structure and ground state.", "Tm is calculated as trivalent, with its 4f electrons held in the core, so their moment and levels are left out. Its PAW file is pslibrary's, regenerated with an added f projector that was set by agreement with VASP.", "Tm's empty 4f level may really lie below the conduction band, and narrow the gap.", "The gap in r²SCAN is usually too narrow, unless a real 4f level lies inside it."], "structure": {"cell": {"a": 4.629, "b": 6.806, "c": 9.547, "beta": 97.4}, "sites": [["Na", "2e", 0.1234, 0.25, 0.3499], ["Tm", "2e", 0.1455, 0.25, 0.8215], ["S", "2e", 0.6367, 0.25, 0.0719], ["S", "2e", 0.6604, 0.25, 0.5938], ["O", "2e", 0.3153, 0.25, 0.0606], ["O", "2e", 0.3544, 0.25, 0.625], ["O", "2e", 0.6632, 0.25, 0.4423], ["O", "2e", 0.7056, 0.25, 0.9228], ["O", "4f", 0.1823, 0.5787, 0.3349], ["O", "4f", 0.24, 0.5749, 0.8527]], "relaxed_in": "r²SCAN", "starting_structure": "a calculated one from the Materials Project"}, "values": {"lines_allowed_by_symmetry": 36, "strongest_line_cm-1": 1014, "strongest_line_percent_of_area": 29, "strongest_line_efficiency_1e-9_per_cm_per_sr": 62, "total_efficiency_1e-9_per_cm_per_sr": 220, "lines": [{"frequency_cm-1": 55, "symmetry": "Ag", "area_percent_of_strongest": 5, "kinetic_energy_and_motion": "Tm 48%, O 29%"}, {"frequency_cm-1": 71, "symmetry": "Bg", "area_percent_of_strongest": 7, "kinetic_energy_and_motion": "O 56%, Tm 42%"}, {"frequency_cm-1": 85, "symmetry": "Bg", "area_percent_of_strongest": 7, "kinetic_energy_and_motion": "O 45%, Tm 28%, S 20%"}, {"frequency_cm-1": 93, "symmetry": "Ag", "area_percent_of_strongest": 4, "kinetic_energy_and_motion": "Tm 59%, O 19%"}, {"frequency_cm-1": 115, "symmetry": "Ag", "area_percent_of_strongest": 3, "kinetic_energy_and_motion": "Na 64%, O 26%"}, {"frequency_cm-1": 128, "symmetry": "Ag", "area_percent_of_strongest": 3, "kinetic_energy_and_motion": "Na 39%, O 33%, Tm 22%"}, {"frequency_cm-1": 130, "symmetry": "Ag", "area_percent_of_strongest": 2, "kinetic_energy_and_motion": "Na 46%, O 43%"}, {"frequency_cm-1": 148, "symmetry": "Bg", "area_percent_of_strongest": 2, "kinetic_energy_and_motion": "O 89%; turns SO₄ groups"}, {"frequency_cm-1": 150, "symmetry": "Ag", "area_percent_of_strongest": 1, "kinetic_energy_and_motion": "O 55%, S 20%; shifts SO₄ groups"}, {"frequency_cm-1": 156, "symmetry": "Bg", "area_percent_of_strongest": "<1", "kinetic_energy_and_motion": "O 62%, S 21%"}, {"frequency_cm-1": 169, "symmetry": "Ag", "area_percent_of_strongest": 4, "kinetic_energy_and_motion": "O 73%, S 17%"}, {"frequency_cm-1": 173, "symmetry": "Bg", "area_percent_of_strongest": "<1", "kinetic_energy_and_motion": "O 98%; turns SO₄ groups"}, {"frequency_cm-1": 209, "symmetry": "Bg", "area_percent_of_strongest": 6, "kinetic_energy_and_motion": "O 65%, Na 33%; turns SO₄ groups"}, {"frequency_cm-1": 214, "symmetry": "Ag", "area_percent_of_strongest": 6, "kinetic_energy_and_motion": "O 68%, S 15%"}, {"frequency_cm-1": 236, "symmetry": "Bg", "area_percent_of_strongest": 5, "kinetic_energy_and_motion": "O 65%, S 18%; shifts SO₄ groups"}, {"frequency_cm-1": 239, "symmetry": "Ag", "area_percent_of_strongest": 18, "kinetic_energy_and_motion": "O 79%, S 18%; stretches Tm–O"}, {"frequency_cm-1": 271, "symmetry": "Ag", "area_percent_of_strongest": 8, "kinetic_energy_and_motion": "O 46%, Tm 35%, S 17%"}, {"frequency_cm-1": 310, "symmetry": "Bg", "area_percent_of_strongest": "<1", "kinetic_energy_and_motion": "O 50%, Na 43%"}, {"frequency_cm-1": 405, "symmetry": "Bg", "area_percent_of_strongest": 9, "kinetic_energy_and_motion": "O 100%; bends SO₄ groups"}, {"frequency_cm-1": 408, "symmetry": "Bg", "area_percent_of_strongest": 3, "kinetic_energy_and_motion": "O 100%; bends SO₄ groups"}, {"frequency_cm-1": 470, "symmetry": "Ag", "area_percent_of_strongest": 12, "kinetic_energy_and_motion": "O 99%; bends SO₄ groups"}, {"frequency_cm-1": 511, "symmetry": "Ag", "area_percent_of_strongest": 13, "kinetic_energy_and_motion": "O 99%; bends SO₄ groups"}, {"frequency_cm-1": 596, "symmetry": "Ag", "area_percent_of_strongest": 1, "kinetic_energy_and_motion": "O 77%, S 23%; bends SO₄ groups"}, {"frequency_cm-1": 599, "symmetry": "Ag", "area_percent_of_strongest": 6, "kinetic_energy_and_motion": "O 75%, S 25%; bends SO₄ groups"}, {"frequency_cm-1": 606, "symmetry": "Bg", "area_percent_of_strongest": "<1", "kinetic_energy_and_motion": "O 78%, S 21%; bends SO₄ groups"}, {"frequency_cm-1": 617, "symmetry": "Bg", "area_percent_of_strongest": 10, "kinetic_energy_and_motion": "O 79%, S 20%; bends SO₄ groups"}, {"frequency_cm-1": 662, "symmetry": "Ag", "area_percent_of_strongest": 6, "kinetic_energy_and_motion": "O 74%, S 26%; bends SO₄ groups"}, {"frequency_cm-1": 693, "symmetry": "Ag", "area_percent_of_strongest": 3, "kinetic_energy_and_motion": "O 77%, S 22%; bends SO₄ groups"}, {"frequency_cm-1": 1007, "symmetry": "Ag", "area_percent_of_strongest": 6, "kinetic_energy_and_motion": "O 97%; stretches S–O symmetrically"}, {"frequency_cm-1": 1014, "symmetry": "Ag", "area_percent_of_strongest": 100, "kinetic_energy_and_motion": "O 92%; stretches S–O"}, {"frequency_cm-1": 1068, "symmetry": "Ag", "area_percent_of_strongest": 17, "kinetic_energy_and_motion": "O 65%, S 35%; stretches S–O antisymmetrically"}, {"frequency_cm-1": 1082, "symmetry": "Bg", "area_percent_of_strongest": 1, "kinetic_energy_and_motion": "O 57%, S 43%; stretches S–O antisymmetrically"}, {"frequency_cm-1": 1086, "symmetry": "Ag", "area_percent_of_strongest": 20, "kinetic_energy_and_motion": "O 59%, S 41%; stretches S–O antisymmetrically"}, {"frequency_cm-1": 1136, "symmetry": "Ag", "area_percent_of_strongest": 32, "kinetic_energy_and_motion": "O 60%, S 40%; stretches S–O antisymmetrically"}, {"frequency_cm-1": 1166, "symmetry": "Bg", "area_percent_of_strongest": 17, "kinetic_energy_and_motion": "O 56%, S 44%; stretches S–O antisymmetrically"}, {"frequency_cm-1": 1238, "symmetry": "Ag", "area_percent_of_strongest": 11, "kinetic_energy_and_motion": "O 56%, S 44%; stretches S–O antisymmetrically"}], "optical_modes_by_where_symmetry_allows_them": {"Raman": "22Ag + 14Bg", "infrared": "13Au + 20Bu"}, "mean_electronic_permittivity": 2.59}, "ground_state": {"method": "r²SCAN", "program": "our DFT code", "energy_above_hull_meV_per_atom": 0, "magnetic_order_without_4f_moments": "none"}, "notes_on_the_results": {"notes": ["In the vibration at 1014 cm⁻¹, with the largest move of an atom taken as 0.1 Å, the first-order changes of length include +0.03 to +0.13 Å for S–O (1.45 to 1.50 Å long, and changing most at 1.50), −0.07 to 0.00 Å for Tm–O (2.22 to 2.65 Å long, and changing most at 2.36) and −0.04 to 0.00 Å for Na–O (2.26 to 2.71 Å long, and changing most at 2.26).", "For the three strongest lines, the sites with at least 15% of the kinetic energy are: O4 (37%), O5 (17%) and O6 (15%) in the Ag line at 1014 cm⁻¹; O6 (44%), S1 (39%) and O1 (16%) in the Ag line at 1136 cm⁻¹; O2 (42%), S2 (40%) and O5 (16%) in the Ag line at 1086 cm⁻¹. An element's sites are numbered in the structure's order.", "A separate calculation of its harmonic spectrum, by frozen waves, found no imaginary mode at its own wavevectors.", "The remaining notes are on the crystal's structure and ground state.", "An estimate puts this formula's other structure higher. It rests on a stored DFT result in VASP's r²SCAN, shifted by a fit to the scale of our DFT code's r²SCAN. Only the shift depends on a structure that a learned potential relaxed."]}, "run_times": {"this_property": ["Our DFT code, r²SCAN DFPT Γ-point phonons, permittivity and Born charges with their ground state (24 atoms, 30 k-points): 9.6 min on 16 vCPUs (Intel Xeon).", "Our DFT code, r²SCAN DFPT Raman tensors and χ⁽²⁾ with their ground state (24 atoms, 24 k-points, 32-point k-mesh for the field's response in a reduced basis): 10 min on 16 vCPUs (Intel Xeon).", "Together these used 5.4 vCPU-hours."]}}